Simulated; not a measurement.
{"formula": "C3H10N2O2", "space_group": "Pna2_1", "property": "Bader charges", "method": {"name": "r²SCAN+rVV10, with Bader's analysis of the density", "program": "our DFT code", "known_error": "In our tests on over 100 crystals, our DFT code's and VASP's mean charges of an element differed by 0.01 e in the median, and by about 0.3 e at most, in perchlorates, where our DFT code's match a calculation with all the electrons."}, "notes": ["Sites are numbered by element in the order of the structure's list, and are given only where an element's atoms differ by 0.05 e or more.", "A Bader charge is not an oxidation state: in a salt it's usually smaller, and in an alloy it also counts how the atoms share the space.", "Our own script averages the atoms' charges, and gives any maximum of the density on a bond between two like atoms of a non-metal or metalloid to those atoms.", "The remaining notes are on the crystal's structure and ground state.", "In a crystal of molecules, the gap in r²SCAN+rVV10 was typically 35 to 45% narrower than by G₀W₀ in our tests."], "structure": {"cell": {"a": 9.313, "b": 6.766, "c": 9.104}, "sites": [["C", "4a", 0.026, 0.1308, 0], ["C", "4a", 0.1863, 0.6941, 0.1112], ["C", "4a", 0.2397, 0.2245, 0.3522], ["H", "4a", 0.0115, -0.0069, 0.9403], ["H", "4a", 0.0625, 0.6948, 0.3348], ["H", "4a", 0.0644, 0.8482, 0.5744], ["H", "4a", 0.0493, 0.4293, 0.9527], ["H", "4a", 0.1196, 0.2768, 0.8238], ["H", "4a", 0.1253, 0.1222, 0.0626], ["H", "4a", 0.1202, 0.3004, 0.5428], ["H", "4a", 0.1488, 0.7556, 0.8228], ["H", "4a", 0.1713, 0.3273, 0.2918], ["H", "4a", 0.2156, 0.073, 0.3171], ["O", "4a", 0.068, 0.617, 0.0716], ["O", "4a", 0.2194, 0.7212, 0.246], ["N", "4a", 0.0333, 0.2973, 0.8955], ["N", "4a", 0.2185, 0.255, 0.5077]], "relaxed_in": "r²SCAN+rVV10", "starting_structure": "a measured one from the Crystallography Open Database"}, "values": {"mean_charges_e": {"C": 0.95, "H": 0.23, "O": -1.31, "N": -1.26}, "charges_of_unlike_sites_e": {"C1": 0.31, "C2": 2.17, "C3": 0.36, "H1": 0.05, "H2": 0.52, "H3": 0.04, "H4": 0.52, "H5": 0.52, "H6": 0.05, "H7": 0.49, "H8": 0.02, "H9": 0.04, "H10": 0.03, "N1": -1.21, "N2": -1.31}, "mean_basin_volumes_Å3": {"C": 7.7, "H": 5.1, "O": 17.3, "N": 14.2}}, "ground_state": {"method": "r²SCAN+rVV10", "program": "our DFT code", "energy_above_hull_meV_per_atom": 73, "magnetic_order": "none"}, "notes_on_the_results": {"notes": ["The basins leave out 4% of the cell, where the density is under 0.001 electrons per bohr³."]}, "run_times": {"this_property": ["Our DFT code, r²SCAN+rVV10 single point with Bader charges (68 atoms, 72 k-points): 32 s on 16 vCPUs (AMD EPYC)."]}}